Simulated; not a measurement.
{"formula": "LiTl2MnCl5", "space_group": "Cmc2_1", "property": "band gap", "method": {"name": "HSE06, without phonons or spin–orbit coupling, but for the values that name the coupling", "program": "dft", "known_error": "In our tests on 44 magnetic insulators of 3d metals, HSE06 missed the measured gap, mostly an edge of absorption, by 0.7 eV on average, and was usually too wide."}, "notes": ["HSE06's band edges were sought on its k-mesh, at points where the ground state's bands lie at or near their edges, and where its own levels pointed to a narrower gap. So a place that symmetry doesn't fix is usually taken from those bands, and is only rough.", "Excitations within a partly filled d shell can absorb light far below this gap.", "That is with the moments along c, and is only an estimate, since a magnet's band edges may be other states in the two methods.", "Coordinates of k are in the reciprocal axes of the conventional cell.", "The remaining notes are on the crystal's structure and ground state.", "r²SCAN+U+rVV10 can choose the wrong magnetic order, or give one to a crystal that really has none."], "caution": "The crystal's structure or ground state is in some doubt; see the notes after the results.", "values": {"band_gap_eV": 3.69, "gap_type": "indirect", "valence_top_at": "zone-boundary point k = (0, 1, 0)", "conduction_bottom_at": "near k = (0.49, 0, 0)", "least_direct_gap_eV": 3.99, "least_direct_gap_at": "near k = (0.49, 0, 0)", "band_gap_with_spin_orbit_eV": 3.38, "sizes_of_the_largest_moments_within_atomic_spheres_μB": {"Mn": 4.48}}, "structure": {"cell": {"a": 3.9, "b": 17.911, "c": 13.059}, "sites": [["Li", "4a", 0, 0.0591, 0], ["Tl", "4a", 0, 0.3679, 0.14], ["Tl", "4a", 0, 0.3953, 0.7674], ["Mn", "4a", 0, 0.2915, 0.4291], ["Cl", "4a", 0, -0.0015, 0.1538], ["Cl", "4a", 0, 0.154, 0.4495], ["Cl", "4a", 0, 0.1887, 0.0606], ["Cl", "4a", 0, 0.2181, 0.8016], ["Cl", "4a", 0, 0.4345, 0.4019]], "relaxed_in": "r²SCAN+U+rVV10 (U = 1.7 eV on Mn)", "starting_structure": "a calculated one from the Alexandria database"}, "ground_state": {"method": "r²SCAN+U+rVV10", "program": "dft", "energy_above_hull_meV_per_atom": 26, "band_gap_eV": 3.2, "band_gap_with_spin_orbit_eV": 2.89, "magnetic_order": "antiferromagnetic", "kind_of_order_is_decided_in_this_method": false}, "notes_on_the_results": {"notes": ["The gap with spin–orbit coupling is HSE06's, less the 0.31 eV that the coupling takes from the gap in r²SCAN+U+rVV10 on this structure.", "The remaining notes are on the crystal's structure and ground state.", "The magnetic order is undecided, since the lowest states are too close to rank with confidence."]}, "run_times": {"this_property": ["HSE06 single point with band energies (18 atoms, 20 k-points, bands at 5 k-points, spin-polarised): 2.2 min on 16 vCPUs (Intel Xeon).", "PBEsol+U single point (18 atoms, 10 k-points, spin-polarised): 15 s on 4 vCPUs (Intel Xeon).", "HSE06 single point (18 atoms, 20 k-points, spin-polarised): 54 s on 16 vCPUs (Intel Xeon).", "Together these used 50 vCPU-minutes."]}}